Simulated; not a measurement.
{"formula": "Cs3Sb2Cl9", "space_group": "P321", "property": "relaxed structure and ground state", "method": {"name": "revPBE", "program": "dft", "in_general": "The crystal is relaxed with density functional theory in a plane-wave PAW code, using revPBE, a GGA functional, with spin. DFT starts from a learned potential's guess (PET-MAD or PET-OMat) where that lies near the starting structure, and from the starting structure too where the guess goes far. A few collinear magnetic orders are tried wherever a moment survives, and the relaxation keeps the starting symmetry unless such an order lowers it. All this is at 0 K, for perfectly ordered crystals, without zero-point energy, spin–orbit coupling, a Hubbard U or long-range dispersion forces."}, "values": {"volume_Å3_per_atom": 40.57, "density_g_per_cm3": 2.81, "formation_energy_eV_per_atom": -1.416, "band_gap_eV": 2.68, "least_direct_gap_eV": 2.83, "magnetic_order": "none"}, "structure": {"cell": {"a": 8.187, "c": 9.784}, "sites": [["Cs", "1a", 0, 0, 0], ["Cs", "2d", "1/3", "2/3", 0.3256], ["Sb", "2d", "1/3", "2/3", 0.8269], ["Cl", "3e", 0.4562, 0, 0], ["Cl", "6g", 0.1572, 0.7832, 0.681]], "relaxed_in": "revPBE", "starting_structure": "a measured one from the Crystallography Open Database", "before_relaxation": {"space_group": "P321", "cell": {"a": 7.633, "c": 9.345}, "sites": [["Cs", "1a", 0, 0, 0], ["Cs", "2d", "1/3", "2/3", 0.3241], ["Sb", "2d", "1/3", "2/3", 0.8139], ["Cl", "3e", 0.4706, 0, 0], ["Cl", "6g", 0.1517, 0.7947, 0.6781]]}}, "measured": ["Measured at an unlisted temperature: a = 7.633 Å and c = 9.345 Å (Zeitschrift für Kristallographie 134, 142, 1971; COD 8104220). The relaxed volume is 20.4% larger. In the measured cell, the relaxed fractional coordinates put every atom within 0.13 Å of its measured place."], "notes_on_the_results": {"notes": ["Relaxed Cs₃Sb₂Cl₉: space group P321, 14 atoms in the primitive cell, 40.57 Å³ per atom, 2.81 g/cm³", "Neighbours: Cs1 has 12 Cl (3 at 3.74, 6 at 4.10 and 3 at 4.45 Å) [CsCl₁₂ cuboctahedron]. Cs2 has 12 Cl at 3.86 to 4.35 Å [CsCl₁₂ cuboctahedron]. Sb has 6 Cl (3 at 2.53 and 3 at 2.93 Å). Cl1 has 2 Sb at 2.93 Å (166° apart) and 4 Cs (1 at 3.74, 2 at 3.98 and 1 at 4.45 Å). Cl2 has 1 Sb at 2.53 Å and 4 Cs at 3.86 to 4.35 Å.", "DFT ends in this structure from the starting structure.", "Formation energy: −1.416 eV per atom, from bcc Cs (space group Im-3m), rhombohedral Sb (space group R-3m) and Cl₂ molecules.", "Magnetism: no moments survive from a start with parallel spins.", "Band gap (revPBE): 2.68 eV, indirect, from Γ to A. The least direct gap is 2.83 eV, at a point near k = (0, 0, 0.34). Here k is in the reciprocal axes of the conventional cell."]}, "run_times": {"this_calculation": ["revPBE single point, 2 runs (14 atoms, 18 k-points, spin-polarised): 11 s each on 4 vCPUs (AMD EPYC).", "revPBE relaxation, 5 runs (14 atoms, 18 k-points): from 7 s (2 steps) to 32 s (11 steps) on 4 vCPUs (AMD EPYC), summing to 90 s.", "revPBE relaxation, 2 runs (14 atoms, 100 k-points, 2 steps): 8 to 9 s each on 16 vCPUs (AMD EPYC).", "revPBE single point with band energies (14 atoms, 18 k-points, bands at 50 k-points): 10 s on 16 vCPUs (AMD EPYC).", "revPBE single point with band energies, 2 runs (14 atoms, 18 k-points): 10 s (bands at 9 k-points) and 14 s (bands at 19 k-points) on 4 vCPUs (AMD EPYC).", "Together these used 16 vCPU-minutes."]}}